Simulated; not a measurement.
{"formula": "BaYSi4N7", "space_group": "P6_3mc", "property": "spin–orbit splittings at the band edges", "method": {"name": "r²SCAN with spin–orbit coupling", "program": "dft", "known_error": "In our tests on 11 semiconductors with no atom heavier than tellurium, r²SCAN's split-off energies were typically 5% under the measured ones (in Carrier and Wei, arXiv:cond-mat/0403409), while its gaps are usually too narrow, and its spin splittings have had only one test against measurement (Sakano et al., arXiv:1205.3005)."}, "notes": ["The bands, and so the gap, were made self-consistent with spin–orbit coupling, with no atom moved.", "The remaining notes are on the crystal's structure and ground state.", "The gap in r²SCAN is typically 20 to 30% too narrow, by our tests."], "structure": {"cell": {"a": 6.058, "c": 9.87}, "sites": [["Ba", "2b", "1/3", "2/3", 0], ["Y", "2b", "1/3", "2/3", 0.3733], ["Si", "2a", 0, 0, 0.4516], ["Si", "6c", 0.1742, 0.8258, 0.6832], ["N", "2a", 0, 0, 0.2605], ["N", "6c", 0.1524, 0.8476, 0.5113], ["N", "6c", 0.4874, 0.5126, 0.7355]], "relaxed_in": "r²SCAN", "starting_structure": "a calculated one from the Materials Project"}, "values": {"r²SCAN_gap_without_the_coupling_eV": 3.45, "r²SCAN_gap_with_the_coupling_eV": 3.45, "valence_top_at": "M", "conduction_bottom_at": "Γ", "valence_spin_splitting_meV": 0, "valence_spin_splitting_coefficient_α_eV_Å": "under 0.05", "conduction_spin_splitting_meV": 0, "conduction_spin_splitting_coefficient_α_eV_Å": "under 0.05"}, "measured": ["Measured: optical gap 4.9 eV (for creating an exciton, at an unstated temperature, by diffuse reflectance)."], "ground_state": {"method": "r²SCAN", "program": "dft", "energy_above_hull_meV_per_atom": 0, "magnetic_order": "none"}, "notes_on_the_results": {"notes": ["Without the coupling, the conduction edge at Γ has three levels within 121 meV. With it, the second pair of levels there lies 112 meV higher than the first, and the third 133 meV higher. The closest fit to one threefold level has a split-off energy of 28 meV. That doesn't count as a value, since unrelated levels can fit so small an energy by chance.", "Without the coupling, the valence edge isn't a threefold level that lies clear of the other bands, so it gets no split-off energy.", "Spins at the valence edge: the band's two branches lie within 1 meV of each other. Near M they have no splitting that is linear in k, or one with a coefficient under 0.05 eV Å.", "Spins at the conduction edge: the band's two branches lie within 1 meV of each other. Near Γ they have no splitting that is linear in k, or one with a coefficient under 0.05 eV Å. The fit gives about 0.026, which is too small to be resolved here."]}, "run_times": {"this_property": ["r²SCAN+SOC single point with band energies (26 atoms, 48 k-points, with a search for the band edges over many further k-points): 43 s on 16 vCPUs (AMD EPYC)."]}}